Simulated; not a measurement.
{"formula": "Ir2CuB2", "space_group": "I4/mmm", "property": "relaxed structure and formation energy", "method": {"name": "r²SCAN", "program": "dft", "known_error": "On alloys and other crystals with few anions or none in our tests, it missed measured formation enthalpies by 0.05 eV per atom and volumes by 1.5% on average. Its competing phases and elements may have used any of our builds. Put on one zero, their energies agreed within 0.13 meV per atom in nine of ten, but about one magnetic run in fifty ended in another state."}, "notes": ["A learned potential took the relaxation's first steps, and DFT finished it. No distortion of lower symmetry was looked for, except any that an order of spins or orbitals brings, so the crystal may be unstable against one.", "The values with spin–orbit coupling rest on a further run, with no atom moved. All the others leave it out.", "The hull is built from a list of measured and predicted phases of these elements, in the same method. Most of those were relaxed by a learned potential and then loosely by DFT, which in a few left the potential's cell as it was.", "In our tests the cohesive energies of 22 transition metals missed by 0.4 eV per atom on average, and a compound carries its elements' errors in proportion.", "The states at the Fermi level are averaged over about 0.1 eV.", "The formation energy is relative to fcc Ir, fcc Cu and α-rhombohedral B.", "Our list of phases has no other structure of this formula, so none was compared."], "structure": {"cell": {"a": 2.904, "c": 12.837}, "sites": [["Ir", "4e", 0, 0, 0.3714], ["Cu", "2a", 0, 0, 0], ["B", "4d", 0, 0.5, 0.25]], "relaxed_in": "r²SCAN", "before_relaxation": {"source": "a calculated one from the Alexandria database", "space_group": "I4/mmm", "cell": {"a": 2.916, "c": 13.038}, "sites": [["Ir", "4e", 0, 0, 0.3705], ["Cu", "2a", 0, 0, 0], ["B", "4d", 0, 0.5, 0.25]]}}, "values": {"formation_energy_eV_per_atom": -0.199, "energy_above_hull_meV_per_atom": 33, "cohesive_energy_eV_per_atom": 6.3, "band_gap_eV": 0.0, "states_at_fermi_level_per_eV_per_atom": 0.3, "unenhanced_sommerfeld_coefficient_mJ_per_K2_per_mol_of_atoms": 0.7, "density_g_per_cm3": 14.41, "volume_Å3_per_atom": 10.82, "magnetic_order": "none", "formation_energy_with_spin_orbit_eV_per_atom": -0.19, "band_gap_with_spin_orbit_eV": 0.0, "states_at_fermi_level_with_spin_orbit_per_eV_per_atom": 0.3, "dimensions_of_bonding": 3, "is_polar": false, "nearest_neighbours_Å": {"B–B": 2.05, "Ir–B": 2.13, "Ir–Cu": 2.63}, "neighbours": {"Ir": "4 B at 2.13 Å, 4 Cu at 2.63 Å and 4 Ir at 2.90 Å", "Cu": "8 Ir at 2.63 Å and 4 Cu at 2.90 Å [cuboctahedron]", "B": "4 B at 2.05 Å and 4 Ir at 2.13 Å"}, "lowest_mixture_of_other_formulas": [{"formula": "IrCuB", "space_group": "Fdd2", "share_of_atoms": 0.6, "formation_energy_eV_per_atom": -0.214, "structure_is_from": "the Materials Project"}, {"formula": "IrB", "space_group": "Cmcm", "share_of_atoms": 0.4, "formation_energy_eV_per_atom": -0.26, "structure_is_by_analogy": true}], "energy_above_that_mixture_meV_per_atom": 33}, "notes_on_the_results": {"notes": ["No lower state came from starting with parallel spins."]}, "run_times": {"relaxation_and_ground_state": ["The learned potential PET-MAD, first guess at the structure, which DFT may not use (5 atoms): 13 s on 4 vCPUs (AMD EPYC).", "r²SCAN single point, 5 runs (5 atoms): from 6 s (576 k-points, light settings) to 8 s (576 k-points, spin-polarised, light settings) on 4 vCPUs (AMD EPYC), summing to 37 s.", "r²SCAN relaxation, 2 runs (5 atoms): 11 s (675 k-points, 6 steps) and 16 s (1,600 k-points, 5 steps) on 4 vCPUs (AMD EPYC).", "r²SCAN single point with band energies (5 atoms, 800 k-points, bands at 346 k-points): 9 s on 4 vCPUs (AMD EPYC).", "r²SCAN single point with density of states (5 atoms, 512 k-points, 4,096-point k-mesh for the density of states): 12 s on 4 vCPUs (AMD EPYC).", "r²SCAN+SOC single point with density of states (5 atoms, 512 k-points, 4,096-point k-mesh for the density of states): 10 s on 16 vCPUs (AMD EPYC).", "Together these used 9.2 vCPU-minutes."]}}